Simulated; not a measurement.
{"formula": "BiZn2VO6", "space_group": "P-1", "property": "electronic permittivity and Born charges", "method": {"name": "HSE06 perturbation theory, with the ions held, on the structure from r²SCAN", "program": "dft", "known_error": "In our tests of HSE06 on 19 crystals without moments, the electronic permittivity was typically 2% from the measured one, and at worst 35% too low."}, "notes": ["Those differ slightly, which adds to the error of any difference between the runs, and can by itself fail a check.", "The indices and the reflectance, at normal incidence, hold well below the gap and above the vibrations, and the polarisability is by Clausius and Mossotti's relation. A single permittivity is a mean over directions, and the single index and the reflectance follow from the mean electronic permittivity. The principal indices are listed lowest first, and the birefringence is their spread.", "Tensors have x along a and y in the plane of a and b, and a Born tensor is that of the atom at its site's listed position, with a row for each direction of the field. An element's sites are numbered in the structure's order.", "The structure's stability wasn't tested in HSE06.", "The values leave out spin–orbit coupling."], "caution": "Some of these results are doubtful; see the notes after them.", "structure": {"cell": {"a": 5.725, "b": 6.863, "c": 6.897, "alpha": 80.32, "beta": 79.11, "gamma": 80.56}, "sites": [["Bi", "2i", 0.2157, 0.2963, 0.2147], ["Zn", "2i", 0.2762, 0.9082, 0.5885], ["Zn", "2i", 0.2792, 0.3876, 0.6719], ["V", "2i", 0.2284, 0.8052, 0.1148], ["O", "2i", 0.009, 0.3131, 0.8941], ["O", "2i", 0.135, 0.6605, 0.6209], ["O", "2i", 0.1393, 0.9848, 0.279], ["O", "2i", 0.3373, 0.9058, 0.8823], ["O", "2i", 0.3581, 0.1904, 0.494], ["O", "2i", 0.4448, 0.6222, 0.1944]], "relaxed_in": "r²SCAN", "starting_structure": "a calculated one from the Materials Project"}, "values": {"electronic_permittivity": 4.29, "refractive_index": 2.07, "principal_refractive_indices": [2.03, 2.083, 2.097], "birefringence": 0.067, "reflectance_below_the_gap": 0.122, "electronic_polarisability_Å3_per_formula_unit": 16.2, "electronic_permittivity_tensor": [[4.34, 0, -0.02], [0, 4.39, 0.04], [-0.02, 0.04, 4.13]], "born_charges_e": [{"site": "Bi", "mean": 4.13, "tensor": [[4.23, -0.17, 0.24], [0.16, 4.51, -0.43], [0.08, -0.02, 3.63]]}, {"site": "Zn1", "mean": 2.44, "tensor": [[2.51, 0.1, -0.18], [0.01, 2.11, -0.12], [0.01, -0.39, 2.7]]}, {"site": "Zn2", "mean": 2.39, "tensor": [[2.56, -0.15, 0.04], [-0.27, 2.39, -0.09], [0.07, 0.48, 2.21]]}, {"site": "V", "mean": 3.9, "tensor": [[3.73, 0.17, -0.15], [-0.05, 4.29, 0.76], [-0.06, -0.04, 3.67]]}, {"site": "O1", "mean": -2.16, "tensor": [[-3.3, -1.04, -0.21], [-1.12, -1.83, 0.13], [-0.25, 0.14, -1.34]]}, {"site": "O2", "mean": -2.09, "tensor": [[-2.48, 0.1, 0.71], [0.49, -2.12, -0.08], [0.53, -0.04, -1.65]]}, {"site": "O3", "mean": -2.42, "tensor": [[-1.09, -0.24, 0.05], [-0.21, -4.16, -1.27], [-0.03, -1.18, -2.03]]}, {"site": "O4", "mean": -1.87, "tensor": [[-1.48, 0.1, 0.73], [0.08, -0.95, 0.38], [0.63, 0.41, -3.18]]}, {"site": "O5", "mean": -2.23, "tensor": [[-2.12, 0.41, -0.6], [0.09, -1.87, 0.1], [-0.36, 0.12, -2.7]]}, {"site": "O6", "mean": -2.09, "tensor": [[-2.57, 0.73, -0.65], [0.82, -2.38, 0.62], [-0.63, 0.51, -1.31]]}]}, "ground_state": {"method": "r²SCAN", "program": "dft", "energy_above_hull_meV_per_atom": 3, "magnetic_order": "none"}, "notes_on_the_results": {"notes": ["The field's k-mesh was a little too coarse. So HSE06's response is corrected by two thirds of the change that r²SCAN shows from that mesh to a converged one, since HSE06's electronic permittivity changed by about that share in our tests. Uncorrected, the mean electronic permittivity is 4.24.", "The remaining notes are on the crystal's structure and ground state.", "Without spin–orbit coupling, a wide gap in r²SCAN of an oxide of Bi is typically within about 10% of the measured edge of absorption."]}, "run_times": {"this_property": ["HSE06 single point (20 atoms, 12 k-points): 11 s on 16 vCPUs (AMD EPYC).", "HSE06 DFPT permittivity and Born charges with their ground state (20 atoms, 12 k-points): 7.9 min on 16 vCPUs (AMD EPYC).", "r²SCAN DFPT permittivity and Born charges with their ground state (20 atoms, 12 k-points): 42 s on 16 vCPUs (AMD EPYC).", "r²SCAN DFPT permittivity and Born charges with their ground state (20 atoms, 36 k-points, 36-point k-mesh for the density and further k-points of its own for the field's response): 16 s on 16 vCPUs (AMD EPYC).", "Together these used 2.4 vCPU-hours."]}}